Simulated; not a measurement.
{"material": "amorphous Ta₀.₉Ga₀.₁O₂.₄ on GaN", "family": "amorphous insulators on GaN and silicon carbide", "design": {"channel": "GaN", "host": "Ta", "guest": "Ga", "share": 0.1, "nitrogen": 0}, "what": "one cell of amorphous Ta₀.₉Ga₀.₁O₂.₄", "formula": "Ga3Ta27O72", "method": "Quenched from the melt with the learned potential PET-MAD, which also gave the vibrations, and relaxed with its cell in r²SCAN (our DFT code). The gap with vibrations is from one snapshot, so its difference from the gap at rest is noisy. A gap is at Γ. It passes over one filled level for every 20 anions, and up to as many empty ones that are spread over fewer than ten atoms. The optical permittivity is from r²SCAN in VASP.", "check_against_measurements": {"summary": "Barriers for holes were compared with 18 photoemission values from three groups, mostly of simple oxides on GaN. A change of insulator within one group's values was 0.63 eV off, against 1.03 eV for predicting no change, but among the metal oxides alone it was hardly better than predicting no change. Barriers for electrons failed the same check (1.6 eV off, no better than no change), and oxynitrides, the interface's own dipole and the other properties are unchecked.", "properties": {"barrier for holes": {"bar": "missed, with an error in a change of 0.63 eV, where 0.5 was allowed and predicting no change gives 1.03", "least_change_taken_as_resolved": "0.65 eV"}}, "failed": {"barrier for electrons": "an error in a change of 1.63 eV, against a bar of 0.50 and 1.60 for predicting no change"}}, "known_limit": "Against 12 measured cases on GaN and SiC, ten of this method's conduction edges were within about 0.8 eV, as often high as low. MgO's was about 3 eV too low, and that of an oxide of Al and Ti 1.5 eV too high. So a change in the barrier for electrons between insulators was no better than predicting none.", "caveats": ["By our own rule, a cell is partly crystallised if its cations' strongest Bragg peak is over half a perfect crystal's. Glassy ones have 0.15 to 0.4 of it, and some lie between.", "The hybrid's gaps of these glasses can miss those of real films by about 2 eV either way. Silica's is 9.9 eV against a measured 8.9 (Afanas'ev and Stesmans, 2000), and MgO's barriers on GaN are 2.3 eV for holes and 0.1 for electrons, against a measured 1.2 and 2.8 (Supardan and colleagues, 2019)."], "quench_ps": 13.8, "partly_crystallised": false, "density_g_cm3": 6.787, "optical_permittivity_zz": 3.832, "gap_ev": {"r2scan": 3.982, "hse06": 5.048, "dielectric_dependent_pbe0": 5.916, "dielectric_dependent_pbe0_with_vibrations": 5.748}, "cations": {"Ga": {"anions_around": 4.667, "median_bond_angstrom": 1.906}, "Ta": {"anions_around": 5.556, "median_bond_angstrom": 1.945}}, "largest_force_left_ev_angstrom": 0.034, "structure_from_learned_potential": {"lattice_angstrom": [[11.634, 0.0, 0.0], [0.0, 11.634, 0.0], [0.0, 0.0, 11.634]], "sites_fractional": [["Ga", 0.1845, 0.7064, 0.342], ["Ta", 0.9536, 0.3534, 0.5669], ["O", 0.6024, 0.3008, 0.2566], ["O", 0.3805, 0.0866, 0.9525], ["Ta", 0.3738, 0.8905, 0.4164], ["O", 0.8608, 0.2346, 0.6199], ["O", 0.0654, 0.3785, 0.6775], ["Ta", 0.8368, 0.9227, 0.9335], ["O", 0.4143, 0.2767, 0.6907], ["O", 0.4003, 0.5585, 0.9593], ["Ga", 0.6938, 0.9194, 0.6522], ["O", 0.4178, 0.1368, 0.1875], ["O", 0.6921, 0.0715, 0.6156], ["O", 0.0019, 0.2368, 0.1209], ["Ta", 0.6321, 0.7332, 0.4095], ["Ta", 0.3093, 0.7224, 0.9681], ["O", 0.3892, 0.2952, 0.344], ["O", 0.3297, 0.4251, 0.1636], ["O", 0.3188, 0.8624, 0.0417], ["O", 0.2785, 0.4138, 0.4778], ["Ta", 0.6414, 0.8462, 0.116], ["O", 0.8682, 0.4131, 0.9595], ["O", 0.5933, 0.1584, 0.8135], ["O", 0.1944, 0.7293, 0.496], ["O", 0.9728, 0.8432, 0.9274], ["O", 0.2606, 0.3807, 0.8327], ["O", 0.7824, 0.2049, 0.0923], ["O", 0.2592, 0.8471, 0.2977], ["Ta", 0.7218, 0.2005, 0.7024], ["O", 0.5135, 0.9424, 0.1167], ["Ta", 0.0796, 0.9229, 0.2681], ["Ta", 0.4414, 0.1862, 0.8212], ["O", 0.2404, 0.8557, 0.6992], ["Ta", 0.5199, 0.1748, 0.314], ["Ta", 0.2632, 0.4036, 0.3145], ["O", 0.4008, 0.7678, 0.8391], ["O", 0.7114, 0.4097, 0.4048], ["O", 0.6656, 0.0839, 0.2826], ["O", 0.506, 0.434, 0.5291], ["Ta", 0.4134, 0.8873, 0.7246], ["Ta", 0.5559, 0.5701, 0.012], ["O", 0.6504, 0.622, 0.5336], ["O", 0.9713, 0.6306, 0.0163], ["O", 0.5718, 0.8845, 0.7416], ["Ta", 0.9612, 0.3408, 0.2653], ["O", 0.0694, 0.01, 0.5992], ["O", 0.8043, 0.2212, 0.8419], ["O", 0.662, 0.5457, 0.8935], ["O", 0.7273, 0.5731, 0.1008], ["O", 0.2531, 0.6463, 0.1045], ["Ta", 0.8045, 0.0953, 0.2063], ["O", 0.5214, 0.2026, 0.475], ["Ta", 0.6738, 0.452, 0.2404], ["Ta", 0.6709, 0.4619, 0.5462], ["O", 0.537, 0.7199, 0.0685], ["O", 0.2047, 0.557, 0.3046], ["Ta", 0.1078, 0.4093, 0.836], ["O", 0.8344, 0.4628, 0.5952], ["O", 0.9693, 0.4112, 0.4089], ["Ta", 0.0969, 0.5982, 0.1159], ["O", 0.0442, 0.2288, 0.496], ["O", 0.8829, 0.1984, 0.3074], ["O", 0.7472, 0.9776, 0.083], ["O", 0.429, 0.8545, 0.5683], ["O", 0.2466, 0.9587, 0.4947], ["O", 0.1258, 0.0703, 0.3333], ["O", 0.6918, 0.8424, 0.5127], ["Ta", 0.01, 0.7108, 0.8275], ["O", 0.4392, 0.3077, 0.939], ["Ta", 0.8177, 0.5611, 0.9646], ["O", 0.8244, 0.4036, 0.2073], ["O", 0.9158, 0.0678, 0.9621], ["O", 0.2364, 0.254, 0.0438], ["O", 0.0759, 0.7417, 0.2175], ["O", 0.5506, 0.4574, 0.1229], ["O", 0.4524, 0.0127, 0.3655], ["O", 0.6873, 0.8107, 0.2642], ["O", 0.1968, 0.0312, 0.1365], ["O", 0.1451, 0.2964, 0.2776], ["O", 0.6434, 0.5939, 0.311], ["Ta", 0.8994, 0.2299, 0.9704], ["Ta", 0.1456, 0.1082, 0.4936], ["Ga", 0.1478, 0.1827, 0.1525], ["O", 0.3883, 0.0459, 0.743], ["O", 0.0379, 0.2745, 0.8924], ["O", 0.7411, 0.7932, 0.9906], ["O", 0.1541, 0.4776, 0.994], ["O", 0.1661, 0.7258, 0.903], ["O", 0.8572, 0.6544, 0.8312], ["O", 0.6553, 0.3386, 0.6617], ["Ta", 0.3118, 0.3867, 0.0054], ["Ta", 0.1324, 0.8528, 0.5861], ["O", 0.9374, 0.9813, 0.2158], ["O", 0.0172, 0.7776, 0.6823], ["Ta", 0.3629, 0.0175, 0.0892], ["O", 0.0446, 0.8717, 0.409], ["Ta", 0.4014, 0.3081, 0.5269], ["O", 0.031, 0.4756, 0.1896], ["O", 0.479, 0.7598, 0.3798], ["O", 0.7956, 0.9316, 0.7823], ["O", 0.2785, 0.1859, 0.5313], ["O", 0.0628, 0.5609, 0.7979]]}, "structure_after_r2scan": {"lattice_angstrom": [[11.668, 0.103, -0.115], [0.103, 11.619, -0.052], [-0.115, -0.052, 11.275]], "sites_fractional": [["Ga", 0.2323, 0.7294, 0.2814], ["Ta", 0.9301, 0.3305, 0.5791], ["O", 0.5686, 0.2953, 0.253], ["O", 0.362, 0.0899, 0.9744], ["Ta", 0.3888, 0.8894, 0.4169], ["O", 0.8323, 0.2091, 0.6055], ["O", 0.0424, 0.3515, 0.697], ["Ta", 0.8356, 0.9336, 0.922], ["O", 0.4008, 0.2541, 0.7102], ["O", 0.4053, 0.5491, 0.9698], ["Ga", 0.6885, 0.9133, 0.6412], ["O", 0.3843, 0.1154, 0.2175], ["O", 0.6488, 0.0615, 0.61], ["O", 0.0012, 0.2493, 0.1348], ["Ta", 0.6329, 0.7229, 0.4011], ["Ta", 0.3178, 0.7065, 0.9614], ["O", 0.3676, 0.2921, 0.3595], ["O", 0.3483, 0.4434, 0.183], ["O", 0.3272, 0.8586, 0.0086], ["O", 0.278, 0.4368, 0.4902], ["Ta", 0.6404, 0.85, 0.1037], ["O", 0.9089, 0.4175, 0.9363], ["O", 0.5971, 0.1459, 0.8439], ["O", 0.2449, 0.7634, 0.4465], ["O", 0.9693, 0.8491, 0.894], ["O", 0.2464, 0.386, 0.856], ["O", 0.7782, 0.2138, 0.0871], ["O", 0.2973, 0.8811, 0.2585], ["Ta", 0.7077, 0.1759, 0.7098], ["O", 0.5098, 0.9421, 0.1159], ["Ta", 0.0793, 0.9434, 0.2484], ["Ta", 0.4424, 0.167, 0.8431], ["O", 0.2679, 0.8386, 0.6858], ["Ta", 0.5006, 0.1671, 0.3275], ["Ta", 0.2587, 0.4235, 0.3246], ["O", 0.4175, 0.729, 0.8302], ["O", 0.6824, 0.3946, 0.4245], ["O", 0.6567, 0.0972, 0.2831], ["O", 0.4893, 0.4336, 0.5715], ["Ta", 0.4371, 0.86, 0.7303], ["Ta", 0.5765, 0.571, 0.9893], ["O", 0.641, 0.611, 0.5307], ["O", 0.9731, 0.6425, 0.0034], ["O", 0.5961, 0.8471, 0.747], ["Ta", 0.9527, 0.3536, 0.2717], ["O", 0.0983, 0.0025, 0.617], ["O", 0.8155, 0.2206, 0.838], ["O", 0.6717, 0.5301, 0.8587], ["O", 0.7402, 0.6033, 0.0538], ["O", 0.2523, 0.67, 0.1165], ["Ta", 0.7939, 0.1066, 0.2075], ["O", 0.5048, 0.2055, 0.4912], ["Ta", 0.6581, 0.4301, 0.2524], ["Ta", 0.6537, 0.4532, 0.5716], ["O", 0.5417, 0.7204, 0.049], ["O", 0.1873, 0.574, 0.2958], ["Ta", 0.0894, 0.3989, 0.8538], ["O", 0.8154, 0.443, 0.6247], ["O", 0.9477, 0.4076, 0.4286], ["Ta", 0.0862, 0.6025, 0.1199], ["O", 0.022, 0.2078, 0.501], ["O", 0.8687, 0.2143, 0.3105], ["O", 0.7476, 0.9816, 0.0832], ["O", 0.4559, 0.8431, 0.5659], ["O", 0.2741, 0.9792, 0.4927], ["O", 0.1382, 0.1005, 0.316], ["O", 0.7041, 0.8307, 0.5037], ["Ta", 0.0218, 0.7107, 0.8085], ["O", 0.4385, 0.3, 0.9566], ["Ta", 0.8286, 0.5623, 0.9252], ["O", 0.807, 0.4093, 0.2072], ["O", 0.9226, 0.0659, 0.9775], ["O", 0.2413, 0.2674, 0.08], ["O", 0.0834, 0.778, 0.2068], ["O", 0.5811, 0.4563, 0.099], ["O", 0.4872, 0.0021, 0.3809], ["O", 0.6879, 0.801, 0.2528], ["O", 0.1725, 0.025, 0.12], ["O", 0.1304, 0.3322, 0.2924], ["O", 0.6465, 0.584, 0.3011], ["Ta", 0.9067, 0.2265, 0.9722], ["Ta", 0.1422, 0.1047, 0.4931], ["Ga", 0.1476, 0.1883, 0.1743], ["O", 0.4138, 0.0151, 0.7696], ["O", 0.0564, 0.25, 0.9113], ["O", 0.7319, 0.8149, 0.9608], ["O", 0.1499, 0.4848, 0.0217], ["O", 0.176, 0.7136, 0.8865], ["O", 0.8614, 0.6662, 0.8024], ["O", 0.6415, 0.3162, 0.6795], ["Ta", 0.3204, 0.389, 0.0215], ["Ta", 0.1591, 0.8538, 0.569], ["O", 0.9318, 0.9963, 0.223], ["O", 0.0485, 0.7617, 0.6543], ["Ta", 0.3454, 0.9976, 0.1026], ["O", 0.0749, 0.9177, 0.4104], ["Ta", 0.3853, 0.31, 0.5448], ["O", 0.9957, 0.5053, 0.2024], ["O", 0.4807, 0.7493, 0.3634], ["O", 0.7887, 0.9782, 0.7714], ["O", 0.2509, 0.2058, 0.546], ["O", 0.0531, 0.5509, 0.7972]]}, "run_times": ["r²SCAN and HSE06 on the channel's crystal in our DFT code (4 atoms): 11 s on 16 vCPUs (Intel Xeon).", "melt, quench and vibrations of the glass with PET-MAD, 6 runs (102 atoms): 1,835 to 2,426 s each on 4 vCPUs (AMD EPYC).", "r²SCAN relaxation of the glass in our DFT code, 6 runs (102 atoms): 229 to 603 s each on 16 vCPUs (AMD EPYC).", "levels of the glass in our DFT code, once with HSE06 and twice with dielectric-dependent PBE0, 6 runs (102 atoms): 253 to 460 s each on 16 vCPUs (AMD EPYC, Intel Xeon).", "melt and quench of the insulator on the channel with PET-MAD, 10 runs (279 atoms): 1,104 to 1,583 s each on 16 vCPUs (AMD EPYC).", "r²SCAN relaxation of the stack in our DFT code, 10 runs (369 atoms): 309 to 1,101 s each on 16 vCPUs (AMD EPYC, Intel Xeon)."]}